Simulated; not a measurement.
{"formula": "CaS", "space_group": "Fm-3m", "property": "point defect", "of": {"defect": "interstitial Ca"}, "method": {"name": "HSE06 supercell at one k-point, with the atoms held where r²SCAN left them after a search in PBEsol, and corrected for its size", "program": "VASP 6.6.1, with our DFT code for the band gap and the permittivities, and pydefect 0.10.1 for the correction", "known_error": "This sort of defect wasn't checked systematically, but donors' levels deeper than 0.1 eV were 0.3 eV from measured ones on average, and anion vacancies' 0.5 eV."}, "notes": ["Charges from +2 to 0 were calculated, in a supercell of 54 atoms whose images lie 12.1 Å apart. There, at one mean-value k-point, away from Γ, VASP relaxed four defect structures with PBEsol, and then, with r²SCAN, the best at each charge that the defect held. A relaxation stops, often at its first step in the second functional, once it is predicted to gain under 4 meV more in the first or 8 meV in the second, and that gain is counted. One that runs out of steps may have up to 50 meV left. The size correction (after Kumagai and Oba) uses a static permittivity of 10.8.", "Only the nearest neighbours are listed, so longer bonds may be left out.", "The remaining notes are on the crystal's structure and ground state.", "The gap in r²SCAN is typically 20 to 30% too narrow, by our tests."], "caution": "Some of these results are doubtful; see the notes after them.", "structure": {"cell": {"a": 5.696}, "sites": [["Ca", "4a", 0, 0, 0], ["S", "4b", 0.5, 0.5, 0.5]], "relaxed_in": "r²SCAN", "starting_structure": "a measured one from the Crystallography Open Database"}, "values": {"host_band_gap_eV": 3.42, "stable_charges": [2, 1, 0], "further_charges_may_be_stable": true, "transition_levels": [{"charges": "+2/+1", "above_valence_band_eV": 3.21, "below_conduction_band_eV": 0.2, "kind": "shallow donor"}, {"charges": "+1/0", "above_valence_band_eV": 3.37, "below_conduction_band_eV": 0.05, "kind": "shallow donor"}]}, "ground_state": {"method": "r²SCAN", "program": "our DFT code", "energy_above_hull_meV_per_atom": 0, "magnetic_order": "none"}, "notes_on_the_results": {"notes": ["VASP then ran HSE06 on two of the defect's structures and on the perfect cell, with the atoms held. Those are the states that were stable in r²SCAN or might become so, and the hybrid hasn't tested any other charge. The valence-band top is the perfect cell's highest level, moved by r²SCAN's step from its k-point to the true top, and the gap of 3.4 eV is HSE06's by our DFT code.", "As the Fermi level rises through the gap, the defect's charge goes from +2 to +1, then 0. (+2/+1) is shallow: no deeper state of its electron was found, and a hydrogen-like model with a calculated band mass of 0.42 free-electron masses binds it by roughly 0.2 eV. (+1/0) is shallow: no deeper state of its electron was found, and a hydrogen-like model with a calculated band mass of 0.42 free-electron masses binds it by roughly 0.05 eV. No negative state was found to be stable in the gap.", "Counting from the valence-band top, the study from r²SCAN's energies, in the same gap, has (+2/+1) shallow, about 0.2 eV from the conduction-band bottom by a hydrogen-like model; (+1/0) shallow, about 0.05 eV from the conduction-band bottom by a hydrogen-like model.", "At a charge of +2, it has 4 S at 2.53 Å and 4 Ca at 2.88 Å.", "In HSE06 some of the charge is in a band at a charge of +1, so that state is left out.", "No run was made at a negative charge, since the search stops where PBEsol shows no level of the defect's own for more electrons, so such a state isn't ruled out.", "These further numbers aren't settled. A state at a charge of +1 isn't counted, since some of the charge is in a band. If it is counted, then by HSE06's own states, at +2 and +1, (+2/+1) lies 0.26 eV below the conduction-band bottom. The energy of so spread an electron depends on the cell. At its one k-point, the perfect crystal's lowest empty level lies 0.47 eV above the conduction-band bottom, and the electron gains up to 0.10 eV by exchange with itself.", "A shallow level's depth isn't the hybrid's own, since the model takes its mass and permittivity from the study in r²SCAN. HSE06 often makes so wide a gap too narrow, by a few tenths of an eV or, in the widest, by over 2 eV, so levels may lie further from one edge or both than is given, and one just inside the true gap may be missed."]}, "run_times": {"this_property": ["Our DFT code, r²SCAN single point (2 atoms, 6×6×6 k-mesh): 4 s on 4 vCPUs (AMD EPYC).", "Our DFT code, HSE06 single point (2 atoms, 6×6×6 k-mesh): 4 s on 16 vCPUs (AMD EPYC).", "Our DFT code, r²SCAN single point with band energies (2 atoms, 7×7×7 k-mesh, bands at 4 k-points): 4 s on 4 vCPUs (AMD EPYC).", "Our DFT code, r²SCAN DFPT Γ-point phonons, permittivity and Born charges with their ground state (2 atoms, 6×6×6 k-mesh, further k-points of its own for the field's response): 8 s on 4 vCPUs (AMD EPYC).", "pydefect, finite-size charge corrections, 6 runs: 2 s each on 4 vCPUs, summing to 12 s.", "Its runs, timed or not, include those on the perfect crystal, and the semilocal search for the defect's structures."]}}